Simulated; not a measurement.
{"formula": "KBa2O", "space_group": "Cmme", "property": "Bader charges", "method": {"name": "r²SCAN+rVV10, with Bader's analysis of the density", "program": "our DFT code", "known_error": "In our tests on over 100 crystals, our DFT code's and VASP's mean charges of an element differed by 0.01 e in the median, and by about 0.3 e at most, in perchlorates, where our DFT code's match a calculation with all the electrons."}, "notes": ["A Bader charge is not an oxidation state: in a salt it's usually smaller, and in an alloy it also counts how the atoms share the space.", "Our own script averages the atoms' charges, and gives any maximum of the density on a bond between two like atoms of a non-metal or metalloid to those atoms.", "Electrons between the atoms, as in an electride, count as an atom's unless the density has a maximum there."], "caution": "The crystal's structure or ground state is in some doubt; see the notes after the results.", "structure": {"cell": {"a": 6.49, "b": 19.47, "c": 6.919}, "sites": [["K", "4g", 0, 0.25, 0.2707], ["Ba", "8m", 0, 0.0677, 0.8036], ["O", "4a", 0.25, 0, 0]], "relaxed_in": "r²SCAN+rVV10", "starting_structure": "a calculated one, made by putting other elements into a structure from the Materials Project or the Crystallography Open Database and relaxing it with the learned potential PET-OMat"}, "values": {"mean_charges_e": {"K": 0.17, "Ba": 0.65, "O": -1.48}, "mean_basin_volumes_Å3": {"K": 58.9, "Ba": 69.8, "O": 20.2}}, "ground_state": {"method": "r²SCAN+rVV10", "program": "our DFT code", "energy_above_hull_meV_per_atom": 23, "magnetic_order": "none", "kind_of_order_is_decided_in_this_method": false}, "notes_on_the_results": {"notes": ["The remaining notes are on the crystal's structure and ground state.", "A rougher run with a net moment of 1 μB held in the primitive cell lay 10.8 meV per atom lower, so a state with moments probably lies lower."]}, "run_times": {"this_property": ["Our DFT code, r²SCAN+rVV10 single point with Bader charges (8 atoms, 216 k-points): 22 s on 16 vCPUs (Intel Xeon)."]}}